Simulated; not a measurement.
{"formula": "YRu2Zn20", "space_group": "Fd-3m", "property": "surface energy and work function", "of": {"face": "(1 0 0)", "terminations": ["YZn4, with 2 Zn at 0.70 Å beneath it as cut", "2 Zn, with 4 Zn at 0.23 Å beneath it as cut"]}, "method": {"name": "r²SCAN on a slab", "program": "dft", "known_error": "In our r²SCAN tests, work functions were 0.2 eV too low on average and up to 0.7 (37 faces of 16 crystals), and five elements' mean surface energies within 21% of measurement; compounds' are untested."}, "notes": ["The surface stress is rough: in our test on one face of a metal, it went from 0.8 to 1.9 N/m with the mesh and the thickness.", "The slab's two sides differ, so its energy and stress are their means, and any pair of numbers is in the order of the terminations.", "The slab is bare and stoichiometric. A learned potential (PET-OMat) chose its cut and starting positions, from which r²SCAN relaxed it, with its middle held. A reconstruction may have been missed, and no other thickness was tried."], "structure": {"origin_choice": 2, "cell": {"a": 14.063}, "sites": [["Y", "8a", 0.125, 0.125, 0.125], ["Ru", "16d", 0.5, 0.5, 0.5], ["Zn", "16c", 0, 0, 0], ["Zn", "48f", 0.4882, 0.125, 0.125], ["Zn", "96g", 0.0592, 0.0592, 0.3253]], "relaxed_in": "r²SCAN", "starting_structure": "a calculated one from the Materials Project", "slab": {"atoms": 92, "thickness_A": 14.1, "surface_cell": {"a": 9.94, "b": 9.94, "gamma": 90.0}}}, "values": {"mean_surface_energy_J_per_m2": 1.42, "work_function_eV": [3.53, 4.03], "mean_tensile_surface_stress_averaged_over_directions_N_per_m": 0.8, "outer_atoms_move_out_from_slab_middle_A": [{"Y": -0.18, "Zn": -0.08}, {"Zn": -0.28}]}, "ground_state": {"method": "r²SCAN", "program": "dft", "energy_above_hull_meV_per_atom": 8, "magnetic_order": "none"}, "notes_on_the_results": {"notes": ["The cut breaks 40.5 Zn–Zn (2.62 to 3.00 Å), 8.1 Ru–Zn (2.49 to 2.72 Å) and 8.1 Y–Zn (3.04 to 3.11 Å) bonds per nm², for the two new faces together.", "Another cut of this face gives 1.4 J/m², as the mean of its two sides."]}, "run_times": {"this_property": ["The learned potential PET-OMat, first guess at the structure, which DFT may not use (46 atoms): 10 s on 4 vCPUs (Intel Xeon).", "The learned potential PET-OMat, screening and relaxations of candidate slabs, 5 runs: from 9 s (at most 112 atoms) to 2.0 min (at most 162 atoms, 2 faces) on 16 vCPUs, summing to 6.9 min.", "r²SCAN relaxation in a fixed cell, 7 runs (cell with vacuum): from 68 s (92 atoms, 16 k-points, 5 steps) to 8.0 min (138 atoms, 12 k-points, 7 steps) on 16 vCPUs, summing to 27 min.", "r²SCAN single point, 10 runs: from 1.8 min (46 atoms, 288 k-points) to 7.7 min (138 atoms, 24 k-points, cell with vacuum) on 16 vCPUs, summing to 38 min.", "Together these used 19 vCPU-hours.", "These runs were for 7 cuts of its faces together."]}}